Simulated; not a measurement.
{"formula": "Ba4Pt", "space_group": "P2/m", "property": "orbital make-up of the electronic states", "method": {"name": "r²SCAN+rVV10, with Löwdin's projections of the states", "program": "our DFT code", "known_error": "In our tests on 61 crystals, our DFT code and VASP agreed within 0.05 eV on a centre and 1 point on a share nine times in ten, but another choice of orbitals often changes a share by 10 to 60% of itself, and typically moves a centre by 0.1 eV, or by 0.3 for an early metal's d and 0.7 for a metal's p."}, "notes": ["Our DFT code projects the states on free atoms' orbitals, made orthogonal by Löwdin's method, and our own script averages over energy, so counts and shares are approximate.", "A shell's centre is the mean energy of the middle 80% of its filled states, over all its element's atoms, and its marks are the means around their 10% and 90% points. Its count includes its share of the bonds, so a formally empty shell has one too.", "Energies are from the Fermi level, and states are counted down to −12 eV, or −17 for Ba 5p. A shell may have gaps between its marks, so its centre is a mean and needn't be a level. Weight in a distant band can pull a mark far out, and the centre too.", "Densities of states are of both spins, and are converged to about 5%, except beside narrow peaks and in dips. Those at the Fermi level are averaged over about 0.1 eV, so beside a steep edge they take in its tail.", "The rest of the states lies in shells that aren't named, such as most elements' outer s, or in no orbital, as between the atoms. Most metals' empty p shells aren't projected on, so their neighbours' counts and shares take in part of that weight.", "The empty d shell of Ba is projected on for the shares, and not for the counts.", "The d shell of Ba is wide enough to take in part of the neighbours' states, so its weight at the Fermi level can be too high.", "These states are calculated without spin–orbit coupling, which would split Ba 5p and Pt 5d.", "The remaining notes are on the crystal's structure and ground state.", "r²SCAN+rVV10 can give a metal moments that are too large, or that the real one lacks, and can choose the wrong order."], "caution": "The crystal's structure or ground state is in some doubt; see the notes after the results.", "values": {"filled_shells": {"Ba 5p": {"electrons_per_atom": 6.0, "centre_eV": -14.47, "lower_mark_eV": -14.7, "upper_mark_eV": -14.2}, "Pt 5d": {"electrons_per_atom": 9.5, "centre_eV": -3.18, "lower_mark_eV": -3.4, "upper_mark_eV": -3.0}}, "states_at_the_fermi_level_per_eV_per_atom": 0.5, "mean_states_per_eV_per_atom_in_ranges_from_the_fermi_level": {"−1.5 to 0 eV": 0.72, "−0.3 to 0 eV": 0.65, "0 to 0.3 eV": 0.72, "0 to 1.5 eV": 1.66}, "shares_at_the_fermi_level_percent": {"Ba 5d": 79, "Pt 5d": 1, "the rest": 20}, "states_at_the_fermi_level_per_eV_per_atom_of_its_element": {"Ba 5d": 0.49, "Pt 5d": 0.03}}, "structure": {"cell": {"a": 7.5, "b": 4.677, "c": 7.517, "beta": 96.96}, "sites": [["Ba", "2m", 0.2584, 0, 0.7129], ["Ba", "2n", 0.2209, 0.5, 0.1956], ["Pt", "1a", 0, 0, 0]], "relaxed_in": "r²SCAN+rVV10", "starting_structure": "a calculated one from the Open Quantum Materials Database"}, "ground_state": {"method": "r²SCAN+rVV10", "program": "our DFT code", "energy_above_hull_meV_per_atom": 0, "magnetic_order": "ferromagnetic", "kind_of_order_is_decided_in_this_method": false}, "notes_on_the_results": {"notes": ["Within 1.5 eV of the Fermi level the density of states, per eV and atom and averaged over about 0.1 eV, is highest (2.24) at +1.25 eV. Within 1.5 eV of the Fermi level it is lowest (0.38) at −1.30 eV.", "The remaining notes are on the crystal's structure and ground state.", "The magnetic order is undecided, since no order with opposed spins was tried."]}, "run_times": {"this_property": ["Our DFT code, r²SCAN+rVV10 single point with density of states, 4 runs (5 atoms, 1,134-point k-mesh for the density of states, spin-polarised): from 2.6 min (200 k-points) to 4.1 min (588 k-points) on 16 vCPUs (AMD EPYC), summing to 13 min.", "Of these, the runs added for the analysis of the shells (methods run: r²SCAN+rVV10) used 1.9 vCPU-hours.", "Of these, the runs added for the analysis of the Fermi level (methods run: r²SCAN+rVV10) used 1.7 vCPU-hours.", "A calculation may also rest on runs that weren't added for it."]}}